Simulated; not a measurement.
{"material": "ScAs on diamond(110)", "family": "contacts to diamond", "design": {"semiconductor": "diamond", "face": "(110)", "contact": "ScAs", "termination": null}, "name": "ScAs on diamond(110)", "semiconductor": "diamond", "semiconductor_face": "(110)", "contact": "ScAs", "contact_structure": "rock salt", "contact_space_group": "Fm-3m", "spin": "none, so any magnetic order is left out", "terminating_element": null, "segregated_element": null, "method": "Periodic cells of alternating semiconductor and contact, each with two interfaces and its own orientation of the contact, which takes the strain. The learned potential PET-MAD chose each cell's endings and arrangement. Our DFT code then relaxed all but the semiconductor's middle in r²SCAN (PAW, 480 eV). A barrier joins r²SCAN's Fermi level to the bulk's HSE06 band edges through the electrostatic potential in that middle, with spin–orbit coupling in the valence edge. It and the interface energy are means of the cell's two interfaces. The interface energy is against the bulk semiconductor and the strained contact, whose strain energy is the learned potential's, at the chemical potentials given, which are in the middle of any range that is left free, and against the pure element for any added atoms. That with no reservoir has each cell at the potentials that favour it least, of those that the two crystals allow. A relaxation has settled once its forces are under 0.12 eV/Å and the next step promises under 0.03 eV, or once they are under 0.35 eV/Å and two steps have gained under 0.03 eV.", "check_against_measurements": {"summary": "This method failed its comparison with measurements on such contacts. Against published hole barriers of 38 contacts on bare or terminated diamond, it was 0.62 eV off (root mean square), and 0.31 eV too high on average. The difference between two contacts or terminations was 0.66 eV off, which ties with the 0.67 eV of predicting none. Compounds and interface energies are unchecked. That comparison came before terminated faces were made to keep their order, and a rerun of most of those cases was no better. The calculated gap is 5.30 eV, against a measured 5.47 (as quoted by Baumann and Nemanich, Journal of Applied Physics 83, 2072, 1998). So these values are this method's, and aren't known to be a real contact's.", "properties": {}}, "notes": ["with one cell, the barrier is that of the arrangement found, and another search could give a different one", "arsenic's chemical potential is against its layers as r²SCAN relaxed them, which lie much further apart than in grey arsenic", "every interface is clean and at 0 K; the search lets the outer 3 to 4 Å of each crystal mix, which for a reactive metal can take up most or all of the contact, as that may be only 11 Å thick", "the search is short and can miss the lowest arrangement, and the barriers have no image lowering or band bending", "the k-mesh is shifted to leave out the zone's centre, so states at a band's very edge aren't sampled; a negative barrier means that the Fermi level lies in the band, and its size is rough", "VASP supplied the band edges' small steps from the k-mesh to the true extrema, and the spin–orbit shift"], "electron_barrier_eV": 4.15, "hole_barrier_eV": 1.15, "hse06_band_gap_eV": 5.3, "interface_energy_J_per_m2": 3.94, "interface_energy_with_no_reservoir_J_per_m2": 4.9, "values_are": "means over the cells", "cells_without_a_result": 0, "barrier_standard_error_eV": 0.14, "barrier_standard_error_is": "from the 0.14 eV by which such a contact's cells usually scatter", "chemical_potentials_against_the_elements_eV": {"C": 0.0, "Sc": -1.61, "As": -1.61}, "cells": [{"contact_face": "(111)", "contact_strains_percent": [6.2, -2.5], "area_angstrom2": 53.8, "formula": "C144As16Sc20", "electron_barrier_eV": 4.15, "hole_barrier_eV": 1.15, "interface_energy_J_per_m2": 3.94, "k_mesh": [4, 4, 1], "largest_force_eV_per_angstrom": 0.249, "relaxation_settled": true, "thickest_mixed_layer_angstrom": 0.0, "contact_atoms": 36, "contact_atoms_over_3.6_angstrom_from_the_semiconductors": 20, "structure_from_the_learned_potential": {"lattice_angstrom": [[0.0, 7.121, 0.0], [-7.553, 0.0, 0.0], [1.246, 0.943, 29.808]], "species": ["Sc", "Sc", "Sc", "Sc", "As", "As", "As", "As", "Sc", "Sc", "Sc", "Sc", "C", "C", "C", "C", "C", "C", "C", "C", "C", "C", "C", "C", "C", "C", "C", "C", "C", "C", "C", "C", "C", "C", "C", "C", "C", "C", "C", "C", "C", "C", "C", "C", "C", "C", "C", "C", "C", "C", "C", "C", "C", "C", "C", "C", "C", "C", "C", "C", "C", "C", "C", "C", "C", "C", "C", "C", "C", "C", "C", "C", "C", "C", "C", "C", "C", "C", "C", "C", "C", "C", "C", "C", "C", "C", "C", "C", "C", "C", "C", "C", "C", "C", "C", "C", "C", "C", "C", "C", "C", "C", "C", "C", "C", "C", "C", "C", "C", "C", "C", "C", "C", "C", "C", "C", "C", "C", "C", "C", "C", "C", "C", "C", "C", "C", "C", "C", "C", "C", "C", "C", "C", "C", "C", "C", "C", "C", "C", "C", "C", "C", "C", "C", "C", "C", "C", "C", "C", "C", "C", "C", "C", "C", "C", "C", "Sc", "Sc", "Sc", "Sc", "As", "As", "As", "As", "Sc", "Sc", "Sc", "Sc", "As", "As", "As", "As", "Sc", "Sc", "Sc", "Sc", "As", "As", "As", "As"], "cartesian_positions_angstrom": [[0.005, 1.526, -11.78], [-1.936, 5.004, -11.751], [-5.608, 5.005, -11.75], [-3.771, 1.441, -11.683], [0.003, 6.232, -10.371], [-1.847, 2.68, -10.206], [-5.698, 2.68, -10.205], [-3.774, 6.232, -10.15], [-5.861, 0.242, -8.596], [-1.687, 0.238, -8.592], [0.003, 4.102, -8.6], [-3.773, 3.782, -8.573], [-6.295, 5.404, -6.968], [-1.264, 5.4, -6.971], [-0.004, 6.234, -6.951], [-1.267, 1.804, -6.916], [-6.286, 1.805, -6.916], [-0.002, 2.593, -6.91], [-2.531, 6.185, -6.898], [-5.025, 6.186, -6.898], [-5.02, 2.604, -6.888], [-3.779, 5.382, -6.904], [-2.535, 2.601, -6.89], [-3.777, 1.887, -6.781], [-6.302, 4.44, -5.699], [-1.255, 4.439, -5.702], [-7.554, 3.572, -5.692], [-0.001, 0.012, -5.67], [-3.777, 0.856, -5.669], [-2.518, 3.588, -5.665], [-5.04, 3.587, -5.66], [-1.26, 0.876, -5.669], [-5.035, 0.009, -5.664], [-6.294, 0.872, -5.671], [-3.779, 4.442, -5.673], [-2.516, 0.011, -5.665], [-7.554, 6.228, -4.414], [-6.291, 5.346, -4.42], [-1.26, 5.343, -4.422], [-2.51, 2.674, -4.407], [0.003, 2.677, -4.416], [-5.046, 2.668, -4.404], [-6.299, 1.777, -4.409], [-1.254, 1.784, -4.409], [-3.776, 1.794, -4.405], [-5.034, 6.233, -4.406], [-2.519, 6.231, -4.407], [-3.777, 5.339, -4.404], [0.0, 0.0, -3.147], [-1.259, 4.451, -3.147], [0.0, 3.561, -3.147], [-1.259, 0.89, -3.147], [-5.036, 0.0, -3.147], [-6.294, 4.451, -3.147], [-5.036, 3.561, -3.147], [-6.294, 0.89, -3.147], [-2.518, 0.0, -3.147], [-3.777, 4.451, -3.147], [-2.518, 3.561, -3.147], [-3.777, 0.89, -3.147], [-6.294, 1.78, -1.888], [0.0, 6.231, -1.888], [-6.294, 5.341, -1.888], [0.0, 2.67, -1.888], [-3.777, 1.78, -1.888], [-5.036, 6.231, -1.888], [-3.777, 5.341, -1.888], [-5.036, 2.67, -1.888], [-1.259, 1.78, -1.888], [-2.518, 6.231, -1.888], [-1.259, 5.341, -1.888], [-2.518, 2.67, -1.888], [-5.036, 3.561, -0.629], [-6.294, 0.89, -0.629], [-5.036, 0.0, -0.629], [-6.294, 4.451, -0.629], [-2.518, 3.561, -0.629], [-3.777, 0.89, -0.629], [-2.518, 0.0, -0.629], [-3.777, 4.451, -0.629], [0.0, 3.561, -0.629], [-1.259, 0.89, -0.629], [0.0, 0.0, -0.629], [-1.259, 4.451, -0.629], [-3.777, 5.341, 0.629], [-5.036, 2.67, 0.629], [-3.777, 1.78, 0.629], [-5.036, 6.231, 0.629], [-1.259, 5.341, 0.629], [-2.518, 2.67, 0.629], [-1.259, 1.78, 0.629], [-2.518, 6.231, 0.629], [-6.294, 5.341, 0.629], [-7.553, 2.67, 0.629], [-6.294, 1.78, 0.629], [-7.553, 6.231, 0.629], [-2.518, 0.0, 1.888], [-3.777, 4.451, 1.888], [-2.518, 3.561, 1.888], [-3.777, 0.89, 1.888], [0.0, 0.0, 1.888], [-1.259, 4.451, 1.888], [0.0, 3.561, 1.888], [-1.259, 0.89, 1.888], [-5.036, 0.0, 1.888], [-6.294, 4.451, 1.888], [-5.036, 3.561, 1.888], [-6.294, 0.89, 1.888], [-1.259, 1.78, 3.147], [-2.518, 6.231, 3.147], [-1.259, 5.341, 3.147], [-2.518, 2.67, 3.147], [-6.294, 1.78, 3.147], [-7.553, 6.231, 3.147], [-6.294, 5.341, 3.147], [-7.553, 2.67, 3.147], [-3.777, 1.78, 3.147], [-5.036, 6.231, 3.147], [-3.777, 5.341, 3.147], [-5.036, 2.67, 3.147], [-6.297, 4.442, 4.411], [-5.036, 0.006, 4.404], [-5.034, 3.556, 4.409], [-6.294, 0.897, 4.399], [-0.011, 3.556, 4.411], [-3.776, 4.452, 4.41], [-1.264, 0.886, 4.422], [-1.261, 4.46, 4.415], [-2.516, 3.559, 4.412], [0.003, 0.004, 4.404], [-2.527, 0.005, 4.415], [-3.78, 0.897, 4.421], [-1.266, 5.368, 5.676], [-3.783, 5.355, 5.673], [-5.034, 2.648, 5.674], [-5.036, 6.229, 5.665], [-2.527, 6.225, 5.673], [-6.296, 5.379, 5.685], [-0.008, 2.649, 5.677], [-6.298, 1.796, 5.67], [-0.006, 6.231, 5.67], [-2.518, 2.664, 5.689], [-3.77, 1.793, 5.704], [-1.267, 1.793, 5.702], [-6.299, 4.346, 6.813], [-5.045, 3.631, 6.902], [-5.046, 0.048, 6.901], [-7.551, 3.628, 6.904], [-2.515, 3.635, 6.914], [-7.543, 0.053, 6.905], [-6.294, 0.858, 6.909], [-3.779, 4.432, 6.926], [-1.257, 4.439, 6.925], [-2.523, 0.006, 6.95], [-3.781, 0.839, 6.977], [-1.262, 0.834, 6.97], [-6.298, 2.455, 8.585], [-2.521, 2.133, 8.607], [-4.218, 5.989, 8.601], [-0.817, 5.99, 8.601], [-6.297, 7.109, 10.163], [-4.374, 3.541, 10.217], [-0.667, 3.542, 10.218], [-2.52, 7.11, 10.37], [-6.296, 4.776, 11.691], [-0.582, 1.21, 11.752], [-4.458, 1.21, 11.754], [-2.52, 4.697, 11.781], [-6.3, 2.398, 13.345], [-4.417, 5.94, 13.338], [-2.522, 2.37, 13.354], [-0.628, 5.94, 13.338], [-2.524, 0.027, 14.902], [-0.636, 3.581, 14.906], [-6.3, 0.016, 14.91], [-4.412, 3.58, 14.906], [-0.644, 1.222, 16.48], [-6.302, 4.793, 16.461], [-4.406, 1.223, 16.481], [-2.526, 4.761, 16.472]]}, "structure_relaxed_in_r2scan": {"lattice_angstrom": [[0.0, 7.121, 0.0], [-7.553, 0.0, 0.0], [1.256, 0.408, 29.788]], "species": ["Sc", "Sc", "Sc", "Sc", "As", "As", "As", "As", "Sc", "Sc", "Sc", "Sc", "C", "C", "C", "C", "C", "C", "C", "C", "C", "C", "C", "C", "C", "C", "C", "C", "C", "C", "C", "C", "C", "C", "C", "C", "C", "C", "C", "C", "C", "C", "C", "C", "C", "C", "C", "C", "C", "C", "C", "C", "C", "C", "C", "C", "C", "C", "C", "C", "C", "C", "C", "C", "C", "C", "C", "C", "C", "C", "C", "C", "C", "C", "C", "C", "C", "C", "C", "C", "C", "C", "C", "C", "C", "C", "C", "C", "C", "C", "C", "C", "C", "C", "C", "C", "C", "C", "C", "C", "C", "C", "C", "C", "C", "C", "C", "C", "C", "C", "C", "C", "C", "C", "C", "C", "C", "C", "C", "C", "C", "C", "C", "C", "C", "C", "C", "C", "C", "C", "C", "C", "C", "C", "C", "C", "C", "C", "C", "C", "C", "C", "C", "C", "C", "C", "C", "C", "C", "C", "C", "C", "C", "C", "C", "C", "Sc", "Sc", "Sc", "Sc", "As", "As", "As", "As", "Sc", "Sc", "Sc", "Sc", "As", "As", "As", "As", "Sc", "Sc", "Sc", "Sc", "As", "As", "As", "As"], "cartesian_positions_angstrom": [[0.002, 1.775, -11.762], [-1.886, 5.338, -11.756], [-5.663, 5.338, -11.755], [-3.775, 1.764, -11.78], [0.002, 6.587, -10.16], [-1.879, 2.98, -10.216], [-5.67, 2.98, -10.216], [-3.774, 6.476, -10.202], [-5.542, 0.645, -8.662], [-2.006, 0.644, -8.66], [0.002, 4.267, -8.603], [-3.775, 3.864, -8.527], [-6.297, 5.39, -6.891], [-1.246, 5.394, -6.89], [0.006, 6.122, -6.752], [-1.253, 1.832, -6.857], [-6.293, 1.831, -6.857], [0.004, 2.623, -6.902], [-2.505, 6.202, -6.875], [-5.042, 6.203, -6.875], [-5.03, 2.594, -6.873], [-3.774, 5.455, -6.874], [-2.517, 2.595, -6.872], [-3.773, 1.805, -6.924], [-6.295, 4.418, -5.677], [-1.258, 4.424, -5.674], [-7.555, 3.567, -5.667], [0.005, 0.038, -5.677], [-3.768, 0.867, -5.675], [-2.519, 3.581, -5.691], [-5.03, 3.581, -5.692], [-1.253, 0.886, -5.663], [-5.032, 0.021, -5.666], [-6.286, 0.881, -5.665], [-3.774, 4.451, -5.689], [-2.504, 0.021, -5.666], [-7.552, 6.222, -4.402], [-6.294, 5.335, -4.411], [-1.26, 5.34, -4.408], [-2.524, 2.665, -4.409], [-0.004, 2.669, -4.404], [-5.04, 2.667, -4.41], [-6.3, 1.784, -4.403], [-1.263, 1.787, -4.4], [-3.783, 1.783, -4.416], [-5.038, 6.228, -4.406], [-2.52, 6.229, -4.406], [-3.779, 5.348, -4.408], [0.0, 0.0, -3.147], [-1.259, 4.451, -3.147], [0.0, 3.561, -3.147], [-1.259, 0.89, -3.147], [-5.036, 0.0, -3.147], [-6.294, 4.451, -3.147], [-5.036, 3.561, -3.147], [-6.294, 0.89, -3.147], [-2.518, 0.0, -3.147], [-3.777, 4.451, -3.147], [-2.518, 3.561, -3.147], [-3.777, 0.89, -3.147], [-6.294, 1.78, -1.888], [0.0, 6.231, -1.888], [-6.294, 5.341, -1.888], [0.0, 2.67, -1.888], [-3.777, 1.78, -1.888], [-5.036, 6.231, -1.888], [-3.777, 5.341, -1.888], [-5.036, 2.67, -1.888], [-1.259, 1.78, -1.888], [-2.518, 6.231, -1.888], [-1.259, 5.341, -1.888], [-2.518, 2.67, -1.888], [-5.036, 3.561, -0.629], [-6.294, 0.89, -0.629], [-5.036, 0.0, -0.629], [-6.294, 4.451, -0.629], [-2.518, 3.561, -0.629], [-3.777, 0.89, -0.629], [-2.518, 0.0, -0.629], [-3.777, 4.451, -0.629], [0.0, 3.561, -0.629], [-1.259, 0.89, -0.629], [0.0, 0.0, -0.629], [-1.259, 4.451, -0.629], [-3.777, 5.341, 0.629], [-5.036, 2.67, 0.629], [-3.777, 1.78, 0.629], [-5.036, 6.231, 0.629], [-1.259, 5.341, 0.629], [-2.518, 2.67, 0.629], [-1.259, 1.78, 0.629], [-2.518, 6.231, 0.629], [-6.294, 5.341, 0.629], [-7.553, 2.67, 0.629], [-6.294, 1.78, 0.629], [-7.553, 6.231, 0.629], [-2.518, 0.0, 1.888], [-3.777, 4.451, 1.888], [-2.518, 3.561, 1.888], [-3.777, 0.89, 1.888], [0.0, 0.0, 1.888], [-1.259, 4.451, 1.888], [0.0, 3.561, 1.888], [-1.259, 0.89, 1.888], [-5.036, 0.0, 1.888], [-6.294, 4.451, 1.888], [-5.036, 3.561, 1.888], [-6.294, 0.89, 1.888], [-1.259, 1.78, 3.147], [-2.518, 6.231, 3.147], [-1.259, 5.341, 3.147], [-2.518, 2.67, 3.147], [-6.294, 1.78, 3.147], [-7.553, 6.231, 3.147], [-6.294, 5.341, 3.147], [-7.553, 2.67, 3.147], [-3.777, 1.78, 3.147], [-5.036, 6.231, 3.147], [-3.777, 5.341, 3.147], [-5.036, 2.67, 3.147], [-6.29, 4.45, 4.416], [-5.036, 0.001, 4.406], [-5.034, 3.562, 4.411], [-6.292, 0.884, 4.408], [0.006, 3.566, 4.409], [-3.778, 4.449, 4.404], [-1.26, 0.89, 4.408], [-1.258, 4.443, 4.403], [-2.521, 3.564, 4.403], [0.002, 0.004, 4.405], [-2.524, 0.012, 4.401], [-3.782, 0.897, 4.412], [-1.26, 5.348, 5.665], [-3.779, 5.351, 5.668], [-5.036, 2.646, 5.693], [-5.034, 6.21, 5.666], [-2.518, 6.197, 5.676], [-6.299, 5.366, 5.676], [-0.0, 2.648, 5.691], [-6.295, 1.782, 5.687], [-0.008, 6.214, 5.665], [-2.511, 2.665, 5.668], [-3.769, 1.811, 5.678], [-1.259, 1.803, 5.676], [-6.293, 4.422, 6.922], [-5.037, 3.636, 6.869], [-5.027, 0.029, 6.877], [-7.549, 3.637, 6.868], [-2.517, 3.608, 6.9], [-7.56, 0.03, 6.877], [-6.293, 0.782, 6.871], [-3.774, 4.399, 6.861], [-1.26, 4.398, 6.859], [-2.52, 0.105, 6.761], [-3.77, 0.84, 6.896], [-1.267, 0.836, 6.896], [-6.294, 2.369, 8.541], [-2.517, 1.976, 8.607], [-4.514, 5.626, 8.655], [-0.524, 5.628, 8.653], [-6.295, 6.914, 10.196], [-4.398, 3.285, 10.214], [-0.638, 3.286, 10.214], [-2.518, 6.798, 10.176], [-6.295, 4.51, 11.775], [-0.628, 0.936, 11.758], [-4.408, 0.937, 11.758], [-2.518, 4.492, 11.765], [-6.295, 2.142, 13.328], [-4.405, 5.701, 13.332], [-2.518, 2.134, 13.327], [-0.631, 5.701, 13.332], [-2.518, -0.221, 14.891], [-0.63, 3.344, 14.894], [-6.295, -0.214, 14.897], [-4.407, 3.344, 14.894], [-0.628, 0.982, 16.456], [-6.295, 4.548, 16.465], [-4.408, 0.982, 16.456], [-2.518, 4.543, 16.463]]}}], "notes_on_the_results": {"notes": ["the search could add or remove atoms at the chemical potentials given, as if from a reservoir, and the interface energy includes what that gained; had the two crystals been their only source, with pure elements left over, the same cells would give 4.90 J/m², or less if those elements reacted in turn"]}, "run_times": ["structure search with the learned potential PET-MAD (180 atoms): 1,078 s on 16 vCPUs (AMD EPYC).", "r²SCAN relaxation in our DFT code (180 atoms): 438 s on 16 vCPUs (Intel Xeon).", "r²SCAN single point in our DFT code (180 atoms): 217 s on 16 vCPUs (AMD EPYC)."]}